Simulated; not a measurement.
{"series": "Ions by the loss of OH2 from BFₙ(OH2), in the gas", "what_changes": "the number of F ligands, n", "about": "These values are gathered from the members' own records, and the series may have further members that aren't given here. A pair of members is compared in the methods that have both. The methods disagree on it if two put it in opposite orders, each by more than any stated margin, and it's otherwise too close to tell if one is within that margin. Signs are counted likewise. A percentage is null where the mean size is within the margin. Agreement between methods doesn't show that they're right.", "quantities": [{"quantity": "the threshold at 0 K of dissociative ionisation, in eV", "methods_and_checks": ["A threshold is the least energy that an electron has to bring for the parts at rest, with no barrier or resonance calculated, and a negative one means that the step gives out energy. Single points in PySCF, in a triple-zeta basis with diffuse functions (quadruple zeta for CCSD(T)), on ωB97X-D3(BJ) structures, with a shared spin–orbit shift and, unless the value is vertical, zero-point energy. A member may never have been made. Each ion has the lowest form that any start reached. Other isomers weren't searched for, and may lie lower. The check that follows covers only the members that are marked as within it. On 16 measured thresholds of dissociative ionisation (of halomethanes, three hydrides and three carbonyls), ωB97M-V is off by a mean of 0.25 eV (2.1%), which passes the limit of 3% that was set beforehand, as do its trends."], "members": [{"member": "e⁻ + B(OH2) → B⁺ + H2O + 2 e⁻", "ωB97M-V": 8.48, "PBE0-D3(BJ)": 9.0, "r²SCAN-D4": 9.14, "B2GP-PLYP-D3(BJ)": 8.63, "CCSD(T)": 8.36}, {"member": "e⁻ + BF(OH2) → BF⁺ + H2O + 2 e⁻", "note": "BF(OH2) has its OH2 only loosely held, 2.7 Å from B at the nearest, with no true bond.", "ωB97M-V": 11.13, "PBE0-D3(BJ)": 10.91, "r²SCAN-D4": 10.76, "B2GP-PLYP-D3(BJ)": 10.92, "CCSD(T)": 11.14}, {"member": "e⁻ + BF3(OH2) → BF3⁺ + H2O + 2 e⁻", "note": "ωB97M-V is 0.37 eV from CCSD(T) for this value, so the main value is unsure.", "ωB97M-V": 15.54, "PBE0-D3(BJ)": 15.38, "r²SCAN-D4": 15.16, "B2GP-PLYP-D3(BJ)": 15.73, "CCSD(T)": 15.91}], "agreement": {"margin": 0.05, "all methods": {"on_each_member's_sign": {"agree": 3, "disagree": 0}, "on_each_pair's_order": {"agree": 3, "disagree": 0}}, "PBE0-D3(BJ) against ωB97M-V": {"on_each_member's_sign": {"agree": 3, "disagree": 0}, "on_each_pair's_order": {"agree": 3, "disagree": 0}, "mean_difference": 0.0467, "mean_absolute_difference_as_percent_of_the_mean_size": 2.6, "mean_absolute_difference_in_changes_between_members_as_percent_of_their_mean_size": 10.5}, "r²SCAN-D4 against ωB97M-V": {"on_each_member's_sign": {"agree": 3, "disagree": 0}, "on_each_pair's_order": {"agree": 3, "disagree": 0}, "mean_difference": -0.03, "mean_absolute_difference_as_percent_of_the_mean_size": 4.0, "mean_absolute_difference_in_changes_between_members_as_percent_of_their_mean_size": 14.7}, "B2GP-PLYP-D3(BJ) against ωB97M-V": {"on_each_member's_sign": {"agree": 3, "disagree": 0}, "on_each_pair's_order": {"agree": 3, "disagree": 0}, "mean_difference": 0.0433, "mean_absolute_difference_as_percent_of_the_mean_size": 1.6, "mean_absolute_difference_in_changes_between_members_as_percent_of_their_mean_size": 5.7}, "CCSD(T) against ωB97M-V": {"on_each_member's_sign": {"agree": 3, "disagree": 0}, "on_each_pair's_order": {"agree": 3, "disagree": 0}, "mean_difference": 0.0867, "mean_absolute_difference_as_percent_of_the_mean_size": 1.4, "mean_absolute_difference_in_changes_between_members_as_percent_of_their_mean_size": 6.9}}}, {"quantity": "the threshold at 0 K of dissociative attachment, with the electron on what remains, in eV", "methods_and_checks": ["A threshold is the least energy that an electron has to bring for the parts at rest, with no barrier or resonance calculated, and a negative one means that the step gives out energy. Single points in PySCF, in a triple-zeta basis with diffuse functions (quadruple zeta for CCSD(T)), on ωB97X-D3(BJ) structures, with a shared spin–orbit shift and, unless the value is vertical, zero-point energy. A member may never have been made. Each ion has the lowest form that any start reached. Other isomers weren't searched for, and may lie lower. Thresholds of attachment aren't checked against measurements."], "members": [{"member": "e⁻ + B(OH2) → B⁻ + H2O", "ωB97M-V": -0.09, "PBE0-D3(BJ)": -0.11, "r²SCAN-D4": -0.2, "B2GP-PLYP-D3(BJ)": -0.05, "CCSD(T)": -0.12}, {"member": "e⁻ + BF3(OH2) → BF3⁻ + H2O", "ωB97M-V": 0.91, "PBE0-D3(BJ)": 0.76, "r²SCAN-D4": 0.74, "B2GP-PLYP-D3(BJ)": 0.87, "CCSD(T)": 0.92}], "agreement": {"margin": 0.05, "all methods": {"on_each_member's_sign": {"agree": 1, "disagree": 0, "too_close_to_tell": 1}, "on_each_pair's_order": {"agree": 1, "disagree": 0}}, "PBE0-D3(BJ) against ωB97M-V": {"on_each_member's_sign": {"agree": 2, "disagree": 0}, "on_each_pair's_order": {"agree": 1, "disagree": 0}, "mean_difference": -0.085, "mean_absolute_difference_as_percent_of_the_mean_size": 17.0, "mean_absolute_difference_in_changes_between_members_as_percent_of_their_mean_size": 13.0}, "r²SCAN-D4 against ωB97M-V": {"on_each_member's_sign": {"agree": 2, "disagree": 0}, "on_each_pair's_order": {"agree": 1, "disagree": 0}, "mean_difference": -0.14, "mean_absolute_difference_as_percent_of_the_mean_size": 28.0, "mean_absolute_difference_in_changes_between_members_as_percent_of_their_mean_size": 6.0}, "B2GP-PLYP-D3(BJ) against ωB97M-V": {"on_each_member's_sign": {"agree": 1, "disagree": 0, "too_close_to_tell": 1}, "on_each_pair's_order": {"agree": 1, "disagree": 0}, "mean_difference": 0.0, "mean_absolute_difference_as_percent_of_the_mean_size": 8.0, "mean_absolute_difference_in_changes_between_members_as_percent_of_their_mean_size": 8.0}, "CCSD(T) against ωB97M-V": {"on_each_member's_sign": {"agree": 2, "disagree": 0}, "on_each_pair's_order": {"agree": 1, "disagree": 0}, "mean_difference": -0.01, "mean_absolute_difference_as_percent_of_the_mean_size": 4.0, "mean_absolute_difference_in_changes_between_members_as_percent_of_their_mean_size": 4.0}}}]}